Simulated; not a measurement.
{"formula": "Hf4Ti2In3", "space_group": "C2/m", "property": "plasma frequency and Fermi velocity", "method": {"name": "r²SCAN", "program": "The DFT code and BoltzTraP2 26.3.1", "known_error": "In our tests on 28 metals, its plasma frequencies missed the measured ones by 13% in the median and were mostly too high, most of all in the magnets Fe and FeSn, at 1.7 and 2.6 times the measured."}, "notes": ["BoltzTraP2 interpolated the bands from 2378 irreducible k-points. The sums over the Fermi surface are at 300 K, without spin–orbit coupling. The plasma frequency is Drude's, unscreened. All electrons are taken to have one mean free path λ, which isn't calculated. Correlations that make electrons heavier are left out.", "These are the figures of the magnetic order that is given, and can change much with that order."], "caution": "The crystal's structure or ground state is in some doubt; see the notes after the results.", "structure": {"cell": {"a": 13.883, "b": 4.072, "c": 6.983, "beta": 109.01}, "sites": [["Hf", "4i", 0.2237, 0, 0.3276], ["Hf", "4i", 0.4447, 0, 0.6678], ["Ti", "4i", 0.3314, 0, 1.0003], ["In", "2a", 0, 0, 0], ["In", "4i", 0.1178, 0, 0.6764]], "relaxed_in": "r²SCAN", "starting_structure": "a calculated one from the Alexandria database"}, "values": {"plasma_frequency_eV": 1.99, "rms_fermi_velocity_1e5_m_per_s": 1.98, "resistivity_times_mean_free_path_1e-16_ohm_m2": 27.1, "lowest_plasma_frequency_eV": 1.83, "highest_plasma_frequency_eV": 2.16, "resistivity_times_mean_free_path_along_best_axis_1e-16_ohm_m2": 25.5, "resistivity_times_mean_free_path_along_worst_axis_1e-16_ohm_m2": 31.2}, "ground_state": {"method": "r²SCAN", "program": "dft", "energy_above_hull_meV_per_atom": 34, "magnetic_order": "antiferromagnetic"}, "notes_on_the_results": {"notes": ["The plasma frequency is 2.16 eV along b, 1.97 at 24° from the normal to the ab plane and 1.83 at 2° from [10−1], with a root mean square of 1.99. On their own k-mesh, these sums have 0.80 states per eV and atom at the Fermi level.", "The resistivity times λ is 31.2 × 10⁻¹⁶ Ω m² at 2° from a and 25.5 across that direction, with a harmonic mean of 27.1.", "The remaining notes are on the crystal's structure and ground state.", "Only some starts reach its moments, and DFT often gives such a metal moments that the real one lacks, so this one's may not be real."]}, "run_times": {"this_property": ["r²SCAN single point with band energies, 9 runs (9 atoms, 525 k-points, spin-polarised): from 71 s (bands at 121 k-points) to 2.4 min (bands at 320 k-points) on 16 vCPUs (AMD EPYC), summing to 17 min.", "BoltzTraP2, band interpolation and Boltzmann transport, 4 runs (9 atoms, 12 bands): from 4 s (121 irreducible k-points) to 40 s (2,378 irreducible k-points) on 4 vCPUs (AMD EPYC), summing to 59 s.", "Together these used 4.5 vCPU-hours."]}}